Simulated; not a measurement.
{"material": "amorphous Zr₉₂La₈ oxide", "nominal_atomic_percent": {"La": 2.7, "O": 66.22, "Zr": 31.08}, "how_its_cells_were_made": "The learned potential PET-MAD-S 1.6 cooled 6 melts of about 100 atoms (starting temperature 3700 to 4200 K) at 82 to 760 K/ps, with its pressure corrected to DFT's, to 45% of their starting temperature, and then to 300 K in a few ps. VASP, in r²SCAN+rVV10 without spin, then relaxed each glass's atoms and volume at 0 K. Springs kept the hot anions from pairing. So fast a quench leaves more disorder than a real glass has, and the composition may really crystallise or unmix.", "cells": 6, "density": {"method": "The volume that VASP's r²SCAN+rVV10 gave after the learned potential's quench.", "known_error": "It was 4% from the measured density (root mean square) in 45 oxide glasses and dense films.", "g_per_cm3": 5.52}, "thermal_conductivity": {"method": "Calculated by the harmonic theory of Allen and Feldman, in r²SCAN+rVV10 without spin, by our plane-wave PAW DFT code. That relaxed each cell's atoms again at its volume, to 0.003 eV/Å, and found its force constants by perturbation theory, at 500 eV and Γ. They were interpolated to 4×4×4 wavevectors, with the long-ranged forces of the Born charges. A mode's diffusivity sums its couplings to the others by the heat flux, and we gave that sum's delta function a Gaussian's standard deviation of 1.1 to 1.2 meV, which is four spacings of the lower half of the modes. The modes have Bose–Einstein statistics, and the structure is frozen at every temperature. Anharmonicity, the long free paths of sound waves, any electrons' heat and a film's interfaces are left out.", "known_error": "It usually reads low, and it failed its check on films. For about 55 bulk oxide glasses at room temperature, it gave a median 0.8 of the measured value, and 0.65 to 1.1 for eight in ten. About a quarter of those were measured as diffusivities, which we multiplied by our own heat capacities. For 19 oxide and nitride films the median was 0.8 too, but that range was 0.5 to 1.6, and it predicted the changes between one laboratory's films no better than assuming none. In–Zn and In–Ga–Zn oxides read 0.45 to 0.75, and no oxide of Hf or Zr could be checked. Other temperatures are nearly unchecked, and the cold values can be much lower still, as Si₃N₄'s was at 100 K.", "numerical_tests": "In tests on three to fourteen oxide cells each, other k-points, a higher cutoff or HSE06 moved the value at 300 K by under 2%. Twice the atoms moved Al₂O₃'s by 2%, and SiO₂'s by −1 ± 8%. VASP's force constants, with our own sum, agreed within 3% in two cells.", "at_300_k_w_per_m_k": 1.0, "its_standard_error_over_the_cells": 0.02, "by_cell_at_300_k_w_per_m_k": {"1": 1.04, "2": 0.896, "3": 1.05, "4": 1.01, "5": 1.0, "6": 1.02}, "thermal_diffusivity_at_300_k_mm2_per_s": 0.405, "by_temperature_w_per_m_k": {"100 K": 0.479, "150 K": 0.685, "200 K": 0.831, "250 K": 0.932, "300 K": 1.0, "400 K": 1.09, "500 K": 1.13, "600 K": 1.16}}, "minimum_thermal_conductivity": {"method": "Cahill and Pohl's formula, for comparison, with the speeds of sound from Voigt's averages of VASP's r²SCAN+rVV10 elastic constants. For those a learned potential proposed how the ions follow a strain.", "known_error": "For about 75 oxides and nitrides, the value at 300 K was a median 1.0 times the measured one, and 0.7 to 1.6 for eight in ten. Such cells' Young's moduli average about a fifth under the measured ones, so the speeds are probably a tenth low.", "longitudinal_and_transverse_speeds_km_per_s": [5.87, 3.02], "at_300_k_w_per_m_k": 1.0, "at_high_temperature_w_per_m_k": 1.2}, "thermodynamics": {"method": "Our harmonic sums over the same r²SCAN+rVV10 modes of our DFT code, at constant volume.", "known_error": "They weren't checked against measurements. They leave out anharmonicity, expansion, the glass transition and the configurational entropy.", "heat_capacity_j_per_g_k": {"100 K": 0.174, "150 K": 0.274, "200 K": 0.351, "250 K": 0.407, "300 K": 0.447, "400 K": 0.497, "500 K": 0.525, "600 K": 0.542}, "vibrational_entropy_at_300_k_j_per_k_and_mole_of_atoms": 19.2, "zero_point_energy_mev_per_atom": 66.9}, "vibrations": {"method": "Our sums over the same harmonic r²SCAN+rVV10 modes and Allen–Feldman diffusivities of our DFT code, with the cells pooled. A participation ratio is 1 where all atoms share a mode's energy equally.", "known_error": "They weren't checked against measurements. In four cells of various glasses, VASP's wavenumbers agreed within about 5 cm⁻¹ (root mean square). So small a cell describes the lowest band poorly, and overstates a localised mode's participation ratio.", "columns": ["per cent of the modes", "their mean diffusivity in mm²/s", "per cent of the conductivity at 300 K", "their mean participation ratio at Γ", "per cent of the infrared intensity at Γ, by the Born charges of every cell"], "by_wavenumber_per_cm": {"0 to 50": [1.2, 1.175, 4.4, 0.18, 0.2], "50 to 100": [5.7, 0.624, 11.4, 0.24, 1.0], "100 to 150": [8.8, 0.509, 14.0, 0.31, 1.8], "150 to 200": [9.1, 0.466, 12.9, 0.37, 3.8], "200 to 250": [9.1, 0.422, 11.3, 0.43, 7.4], "250 to 300": [9.1, 0.382, 9.7, 0.45, 10.8], "300 to 350": [8.6, 0.335, 7.7, 0.45, 17.2], "350 to 400": [8.1, 0.339, 6.8, 0.43, 16.7], "400 to 450": [8.2, 0.343, 6.5, 0.41, 14.2], "450 to 500": [7.4, 0.312, 5.0, 0.37, 8.9], "500 to 550": [6.7, 0.288, 3.7, 0.34, 7.2], "550 to 600": [5.2, 0.283, 2.6, 0.31, 5.0], "600 to 650": [3.2, 0.221, 1.1, 0.28, 1.8], "650 to 700": [3.5, 0.273, 1.4, 0.29, 1.4], "700 to 750": [3.4, 0.253, 1.1, 0.23, 1.4], "750 to 800": [2.1, 0.159, 0.4, 0.14, 1.0], "800 to 850": [0.6, 0.069, 0.0, 0.07, 0.4]}}, "dielectric_response": {"method": "Perturbation theory in r²SCAN+rVV10 by our DFT code, on a shifted 2×2×2 mesh, with the ions' part from the harmonic modes at Γ. One soft mode can dominate that part in a cell, so these are medians over every cell.", "known_error": "These weren't themselves checked against measurements. In 356 oxide cells both constants were a median 2% above those of a method in VASP, whose static constant erred by about 25% against measured oxides. That one was 1.6 to 1.8 times too high for five of nine films with much La or Zr, and only 0.4 to 0.6 of the four highest measured constants, those of Nb₂O₅, SrTa₂O₆, LaLuO₃ and a bismuth borate.", "electronic_dielectric_constant": 4.73, "static_dielectric_constant": 24.7, "mean_born_charges_e": {"La": 4.36, "O": -2.59, "Zr": 5.14}}, "notes_on_the_results": {"remarks": ["4 of the 6 melts showed Bragg peaks at first, and ended amorphous only when cooled again, faster."]}, "run_times": ["r²SCAN+rVV10 relaxation, perturbation theory with a field and Allen–Feldman sums in our DFT code, 6 runs (98 to 101 atoms): 492 to 674 s each on 16 vCPUs (AMD EPYC, Intel Xeon)."]}